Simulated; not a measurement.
{"formula": "BaLaAgTe2Se", "space_group": "Cmcm", "property": "electronic permittivity and Born charges", "method": {"name": "HSE06 perturbation theory, with the ions held, on the structure from r²SCAN+rVV10", "program": "dft", "known_error": "In our tests of HSE06 on 19 crystals without moments, the electronic permittivity was typically 2% from the measured one, and at worst 35% too low."}, "notes": ["The indices and the reflectance, at normal incidence, hold well below the gap and above the vibrations, and the polarisability is by Clausius and Mossotti's relation. A single permittivity is a mean over directions, and the single index and the reflectance follow from the mean electronic permittivity. The principal indices are listed lowest first, and the birefringence is their spread.", "Tensors have x along a and y in the plane of a and b, and a Born tensor is that of the atom at its site's listed position, with a row for each direction of the field.", "The structure's stability wasn't tested in HSE06.", "The values leave out spin–orbit coupling.", "The remaining notes are on the crystal's structure and ground state.", "r²SCAN+rVV10 puts Cu's and Ag's filled d levels too high, so such a compound's gap is typically 0.6 to 1.1 eV too narrow, and can close.", "With spin–orbit coupling a gap in r²SCAN+rVV10 is usually too narrow, so it needn't be nearer the real one than the gap without."], "caution": "Some of these results are doubtful; see the notes after them.", "structure": {"cell": {"a": 4.563, "b": 14.907, "c": 11.25}, "sites": [["Ag", "4c", 0, 0.4738, 0.25], ["Ba", "4c", 0, 0.7347, 0.25], ["La", "4a", 0, 0, 0], ["Te", "8f", 0, 0.3538, 0.0596], ["Se", "4c", 0, 0.0745, 0.25]], "relaxed_in": "r²SCAN+rVV10", "starting_structure": "a calculated one from the Open Quantum Materials Database"}, "values": {"electronic_permittivity": 7.14, "refractive_index": 2.67, "principal_refractive_indices": [2.637, 2.668, 2.712], "birefringence": 0.075, "reflectance_below_the_gap": 0.207, "electronic_polarisability_Å3_per_formula_unit": 30.7, "electronic_permittivity_tensor": [[7.36, 0, 0], [0, 6.95, 0], [0, 0, 7.12]], "born_charges_e": [{"site": "Ag", "mean": 0.71, "tensor": [[0.85, 0, 0], [0, 0.68, 0], [0, 0, 0.6]]}, {"site": "Ba", "mean": 2.92, "tensor": [[2.62, 0, 0], [0, 3.33, 0], [0, 0, 2.82]]}, {"site": "La", "mean": 3.86, "tensor": [[4.46, 0, 0], [0, 2.85, -0.37], [0, -0.12, 4.26]]}, {"site": "Te", "mean": -2.42, "tensor": [[-2.75, 0, 0], [0, -2.34, 0.25], [0, 0.43, -2.17]]}, {"site": "Se", "mean": -2.66, "tensor": [[-2.44, 0, 0], [0, -2.19, 0], [0, 0, -3.36]]}]}, "ground_state": {"method": "r²SCAN+rVV10", "program": "dft", "energy_above_hull_meV_per_atom": 0, "magnetic_order": "none"}, "notes_on_the_results": {"notes": ["Those differ slightly, which adds to the error of any difference between the runs, and can by itself fail a check.", "The field's first k-mesh was too coarse, so HSE06's response is from a finer one.", "Where the gap without exact exchange is narrow or closed, as it is here, HSE06's electronic permittivity can be far off."]}, "run_times": {"this_property": ["HSE06 single point (12 atoms, 12 k-points): 19 s on 16 vCPUs (AMD EPYC).", "HSE06 DFPT permittivity and Born charges with their ground state (12 atoms, 12 k-points): 17 min on 16 vCPUs (AMD EPYC).", "r²SCAN DFPT permittivity and Born charges with their ground state (12 atoms, 12 k-points): 5.0 min on 4 vCPUs (AMD EPYC).", "r²SCAN DFPT permittivity and Born charges with their ground state (12 atoms, 48 k-points, further k-points of its own for the field's response): 55 s on 16 vCPUs (AMD EPYC).", "HSE06 DFPT permittivity and Born charges with their ground state (12 atoms, 48 k-points, further k-points of its own for the field's response): 4.6 min on 32 vCPUs (AMD EPYC).", "Together these used 7.7 vCPU-hours."]}}